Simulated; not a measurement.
{"subject": "Diffusion of one Hf adatom on Mg(0001)", "series": ["Adatoms on Mg(0001), in which the adatom changes", "Hf adatoms on metals' close-packed faces, in which the substrate's metal changes"], "substrate": "The cell has Mg₆₄ and one adatom, in 12.71 × 12.71 Å at 60°, and is 23.2 Å high. It was cut from the hcp crystal (a = 3.177 Å in r²SCAN+rVV10, and r²SCAN+rVV10's c/a of 1.618), with close-packed rows along x, and its lowest 32 atoms are held. The clean slab was relaxed in each semilocal method, also from one random shake, which found nothing lower by over 0.02 eV. No other reconstruction was tried, whatever the real face does.", "method": {"r²SCAN+rVV10": "Plane-wave PAW in the DFT code, with a cutoff of 450 eV (the middle of a smooth one), 3 × 3 k-points centred on Γ, Gaussian smearing of 0.15 eV extrapolated to zero, and a dipole correction. Spin is collinear, with a free moment. Each site and saddle is converged to 0.03 eV/Å on DFT's own forces, and each saddle's DFT curvature along its path is negative or nearly zero, unless a doubt says otherwise. Forces had an SCF tolerance of 1e-6 eV an atom, which is looser than the default. Each energy had the default, and the program's search for lower electronic states.", "PBEsol": "Converged in the same way at its own lattice constant (-0.0%), with a cutoff of 420 eV. r²SCAN+rVV10's points didn't give its barriers, so it had a search of its own, from those paths.", "RPBE": "Converged in the same way at its own lattice constant (+1.7%), with a cutoff of 420 eV. Its points began at r²SCAN+rVV10's, and it had no search of its own for other sites or paths.", "search": "The learned potential PET-MAD-S v1.6.0, corrected to this case's 9 r²SCAN+rVV10 points, proposed the structures. From 6 unlike places it found 2 sites and traced 2 paths between sites, and 2 exchanges with one surface atom, of which DFT followed the lowest if it came within about 0.6 eV of the hops. Every energy here is DFT's, but which sites a saddle joins, and the stability of each point in other directions, rest on that corrected potential. An exchange that DFT didn't follow can still end far below the adatom's lowest site.", "left_out": "The energies have no zero-point or thermal part, and no spin–orbit coupling. The cell is neutral, and the surface has no defects but those named."}, "known_errors": ["Against 87 measured barriers on flat faces, mostly of metals, r²SCAN+rVV10's median error is 26% (0.08 eV), more often too high than too low, which misses our mark of 20%. Between cases that share an adatom or a substrate and differ by over 0.1 eV, it has the right order in 169 of 186 pairs, with a mean error of 47% of the mean difference. The measurements have errors too, and those of different laboratories sometimes differ severalfold. On the 67 that all three have, the median errors are 25% in r²SCAN+rVV10, 26% in PBEsol and 19% in RPBE.", "Against 26 measured adsorption energies of metal atoms, nearly all on metals, r²SCAN+rVV10's median error is 26% (0.53 eV; always guessing the measured median gives 15%), and it binds too strongly in 21. That misses our mark of 10%.", "A harder search from other starts, begun on another potential, was made for 24 random cases of this sort. It changed none of 31 barriers by over 0.03 eV, and 2 more had a value in only one of the searches. Rearranged structures are only met by chance, and it met one over 0.1 eV below the usual search's lowest in 1 of those cases. In one its lowest site was 1.6 eV (20%) higher.", "In 15 random cases on flat metals, two more layers with a finer k-mesh and more vacuum changed barriers by a mean of 0.01 eV (2% of their mean size) and at most 0.03 eV, and adsorption energies by a mean of 0.04 eV (1% or less of their mean size) and at most 0.14 eV. In 1 case the larger cell gave no barrier. In one more the two cells' lowest sites were unlike structures, 2.8 eV apart.", "In 11 random cases on flat metals, a wider cell changed barriers by a mean of 0.01 eV (3% of their mean size) and at most 0.07 eV, and adsorption energies by a mean of 0.04 eV (1% of their mean size) and at most 0.11 eV. In one more the two cells' lowest sites were unlike structures, 1.1 eV apart."], "meanings": "An adsorption energy is from the clean slab and the free atom, and is negative where the atom binds. A barrier for hopping is the highest saddle on the lowest route that was found from the adatom's lowest site to a copy of it, less that site's energy. A structure counts as rearranged, and not as a site, if an atom of the slab has left its place, or if the adatom lies over 2 Å below where it would touch the slab from above (by covalent radii).", "doubts": ["Some of these results are doubtful; see the notes after them."], "energies_eV": {"barrier for hopping, in the easiest direction": {"r²SCAN+rVV10": 0.066, "PBEsol": 0.126, "RPBE": 0.071}, "adsorption energy": {"r²SCAN+rVV10": -2.542, "PBEsol": -2.96, "RPBE": -2.183}}, "agreement_between_methods": ["The barrier for hopping spans 0.060 eV among these 3 methods, or 68% of their mean size.", "The adsorption energy spans 0.777 eV among these 3 methods, or 30% of their mean size.", "They agree on the sign of each energy that more than one of them gives."], "rates_per_second": {"about": "At 25, 100, 250 and 400 °C, for crossing one copy of that saddle from the site that its barrier counts from, by transition-state theory with no tunnelling or recrossing. Every method takes r²SCAN+rVV10's prefactors, which treat the adatom alone, on a held slab, as a quantum harmonic oscillator. The prefactors haven't been checked against measurements, and an error of 0.1 eV in a barrier changes a rate 49-fold at 25 °C and 5.6-fold at 400 °C.", "hopping, in the easiest direction": {"prefactor": "1.1e12, 1.1e12, 1.1e12, 1.1e12 (from vibrations of 1.0, 1.0 and 3.3 THz at the site, and 1.1 and 2.8 THz across the saddle)", "note": "The barrier is under 3 kT from 25 °C in r²SCAN+rVV10 and RPBE, and from 250 °C in PBEsol. The motion is then no longer by separate hops, and the rate is only a scale.", "r²SCAN+rVV10": "8.7e10, 1.5e11, 2.6e11, 3.6e11", "PBEsol": "8.4e9, 2.2e10, 6.9e10, 1.3e11", "RPBE": "7.1e10, 1.2e11, 2.3e11, 3.3e11", "fastest_over_slowest": "10, 6.5, 3.8, 2.8"}}, "routes_in_r²SCAN+rVV10": {"barrier for hopping, in the easiest direction": "Routes of this height span the whole plane. On the corrected potential one of them has 2 moves, of 1.5 and 1.7 Å, and advances by (-3.2, 0.0) Å."}, "sites_and_saddles_in_r²SCAN+rVV10": {"lowest site": {"nearest_neighbours_A": "1 Mg at 2.66", "height_over_the_clean_slab's_outermost_atom_A": 1.75, "most_displaced_atom_of_the_slab": "Mg, by 0.91 Å, with its neighbours 1 Hf at 2.66, 3 Mg at 2.78 Å", "adatom's_Hirshfeld_moment_muB": 1.69, "cell's_moment_muB": 2.12, "change_in_the_work_function_eV": -0.33, "atoms_around_the_adatom_A": "Hf 0.00 0.00 0.00; Mg 0.00 -0.01 -2.66; Mg -1.52 2.62 -1.58; Mg -3.03 0.00 -1.58; Mg 1.52 2.62 -1.59; Mg -1.51 -2.63 -1.58; Mg 3.03 0.00 -1.59; Mg 1.51 -2.63 -1.58"}, "saddle of the hop": {"energy_over_the_lowest_site_eV": 0.066, "place": "0.6 Å from a bridge", "nearest_neighbours_A": "1 Mg at 2.75, 1 Mg at 3.00, 1 Mg at 3.18, 1 Mg at 3.27", "height_over_the_clean_slab's_outermost_atom_A": 1.89, "most_displaced_atom_of_the_slab": "Mg, by 0.64 Å", "adatom's_Hirshfeld_moment_muB": 1.68, "cell's_moment_muB": 1.89, "change_in_the_work_function_eV": -0.39, "adatom's_rough_share_of_the_motion_along_the_path": 0.62, "atoms_around_the_adatom_A": "Hf 0.00 0.00 0.00; Mg 0.49 -1.06 -2.49; Mg -1.22 1.91 -1.96; Mg 1.90 1.80 -1.81; Mg -2.64 -0.83 -1.74; Mg 3.51 -0.87 -1.79"}}, "in_the_other_searches": {"PBEsol": {"lowest site": {"nearest_neighbours_A": "1 Mg at 2.66", "size_of_the_adatom's_moment_muB": 0.92}, "saddle of the easiest hop": {"place": "a bridge", "nearest_neighbours_A": "1 Mg at 2.82, 1 Mg at 2.87, 1 Mg at 3.12, 1 Mg at 3.16", "size_of_the_adatom's_moment_muB": 1.26}}}, "clean_surface": {"work_function_eV": {"r²SCAN+rVV10": 3.96, "PBEsol": 3.86, "RPBE": 3.73}}, "free_atom": {"moment_muB": {"r²SCAN+rVV10": 2.0, "PBEsol": 2.0, "RPBE": 2.0}}, "notes_on_the_results": {"doubts": ["PBEsol converged on a lower minimum than the one given, which the search's last paths don't include, so it may have missed a lower site.", "At the lowest site one of the slab's atoms has moved by 0.9 Å, so the adatom is partly embedded or the surface has buckled under it."]}, "run_times": ["r²SCAN+rVV10 relaxation of a bulk metal in the DFT code (2 atoms): 15 s on 8 vCPUs (AMD EPYC).", "r²SCAN+rVV10 relaxation of a clean slab (64 atoms): 142 s on 16 vCPUs (AMD EPYC).", "search for sites and paths on the learned potential PET-MAD-S v1.6.0 (65 atoms): 51 s on 8 vCPUs (Intel Xeon).", "r²SCAN+rVV10 single points that steer the search in the DFT code, 3 runs (65 atoms): 12 to 19 s each on one H100.", "search for sites and paths on the learned potential PET-MAD-S v1.6.0, corrected to the DFT points so far, 6 runs (65 atoms): 88 to 279 s each on 8 vCPUs (AMD EPYC, Intel Xeon).", "r²SCAN+rVV10 points that settle a minimum, and its search for lower states, in the DFT code, 2 runs (65 atoms): 31 to 40 s each on one H100.", "r²SCAN+rVV10 points that settle a saddle, and its search for lower states, in the DFT code (65 atoms): 39 s on one H100.", "r²SCAN+rVV10 single point of a clean slab, with the search for lower states, in the DFT code (64 atoms): 157 s on 16 vCPUs (AMD EPYC).", "r²SCAN+rVV10 states of a free atom in the DFT code (1 atoms): 61 s on 8 vCPUs (AMD EPYC).", "r²SCAN+rVV10 single points for the adatom's vibrations in the DFT code, 2 runs (65 atoms): 29 to 41 s each on one H100.", "PBEsol relaxation of a bulk metal in the DFT code (2 atoms): 7 s on 8 vCPUs (AMD EPYC).", "PBEsol relaxation of a clean slab, 2 runs (64 atoms): 26 to 138 s each on 16 vCPUs (AMD EPYC, Intel Xeon).", "PBEsol single point of a clean slab, with the search for lower states, in the DFT code (64 atoms): 162 s on 16 vCPUs (Intel Xeon).", "PBEsol states of a free atom in the DFT code (1 atoms): 22 s on 8 vCPUs (AMD EPYC).", "PBEsol points that settle a minimum, and its search for lower states, in the DFT code, 3 runs (65 atoms): 39 to 48 s each on one H100.", "PBEsol points that settle a saddle, and its search for lower states, in the DFT code, 3 runs (65 atoms): 40 to 53 s each on one H100.", "PBEsol single points that steer the search in the DFT code, 4 runs (65 atoms): 13 to 19 s each on one H100.", "RPBE relaxation of a bulk metal in the DFT code (2 atoms): 7 s on 8 vCPUs (AMD EPYC).", "RPBE relaxation of a clean slab, 2 runs (64 atoms): 17 to 274 s each on 16 vCPUs (AMD EPYC, Intel Xeon).", "RPBE single point of a clean slab, with the search for lower states, in the DFT code (64 atoms): 136 s on 16 vCPUs (AMD EPYC).", "RPBE states of a free atom in the DFT code (1 atoms): 27 s on 8 vCPUs (AMD EPYC).", "RPBE points that settle a minimum, and its search for lower states, in the DFT code, 2 runs (65 atoms): 24 to 34 s each on one H100.", "RPBE points that settle a saddle, and its search for lower states, in the DFT code (65 atoms): 41 s on one H100."]}